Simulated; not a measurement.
{"step": "N(CH3)3* → CH3N(CH2)CH3* + H*", "face": "Rh(111)", "about": "Part of a network of reactions for the thermal atomic layer deposition of Rh on itself. The slab was cut from the crystal at rev-vdW-DF2's lattice (a = 3.811 Å), and is 6.6 Å thick, with its lowest 50% of atoms held. In rev-vdW-DF2's tests of this slab with Cl, CO and an adatom, a finer k-mesh than the energies' moved an energy of adsorption by up to 0.01 eV (0.6%), a wider cell (where the site was the same) by 0.04 eV (2.1%), and more held layers by 0.06 eV (3.0%), where the percentages are of those energies' mean size. The clean slab has no moment in rev-vdW-DF2, but r²SCAN+rVV10 has a magnetic state that is 3 meV an atom lower, which isn't used.", "method": "Plane-wave PAW DFT in our DFT code. rev-vdW-DF2 made the structures and vibrations, from starts that learned potentials proposed, and r²SCAN+rVV10, optB88-vdW and RPBE are single points on those structures. optB88-vdW is close kin to rev-vdW-DF2, so their agreement shows little, and RPBE has no dispersion, so it binds large fragments too weakly. A star marks what is adsorbed. Each fragment is alone in its cell on a clean face, where a film that grows is crowded and rough. Energies are electronic, with no zero-point energy unless they say so. The slab is Rh64, with its lowest 32 atoms held, in a cell of 1.01 nm² by 25 Å, with a dipole correction. Its k-mesh is 2×2 shifted for structures and 3×3 shifted for energies, which are extrapolated from a Gaussian smearing of 0.2 eV. Each energy had a search for lower electronic states. rev-vdW-DF2's also tested for a magnet, and the other methods have spin only where it found one. Wavenumbers are with the slab held still, so by the reduced mass the stretch of a bond to one of its atoms is too low, by up to about half where that atom is much the lighter. Reactants and products are each at their lowest found, and apart, from runs that aren't among those timed here. Free molecules and solids were relaxed in rev-vdW-DF2 too, in cells and meshes of their own, and each method has one cutoff for them and the slab. Atoms count as bonded within 1.22 times the sum of their covalent radii plus 0.1 Å, and hollows of different stacking aren't told apart.", "search": "The learned potential PET-MAD began 18 scans and 40 guesses with the bonds half made, and refined the lowest, which it also tried at 24 other places. Another learned potential climbed from 32 copies of the lowest tops. DFT tried 1 of the lowest paths, and a lower one may exist. Moves between sites and conformers are taken to be faster than the step. One calculator jumped between all these structures, which is the likely cause of any warning on its trajectory's energy.", "known_errors": ["Against 15 barriers of small molecules on Ru, Rh, Ir and NiAl, derived from measurements (three are those of functionals that match molecular beams, one of them RPBE), the mean absolute error was 0.41 eV (46% of the mean size) in rev-vdW-DF2, 0.50 (55%) in r²SCAN+rVV10, 0.35 (39%) in optB88-vdW and 0.16 (18%) in RPBE. On average rev-vdW-DF2 put the 7 from the gas 0.56 eV (77%) too low, the 5 splittings on the surface 0.29 eV (31%) too low and the 3 recombinations 0.28 eV (22%) too high. In rev-vdW-DF2, 29 differences between them of over 0.2 eV (0.87 on average) were 58% off, and 86% had the right sign. So rev-vdW-DF2 missed our pass mark (0.2 eV and 25%, with differences under 50% off and 85% right in sign). RPBE met it. Trends between faces are barely tested. No measured case had a halogen, a precursor or a large ligand, or was on Mo or a silicide.", "A random 162 steps were searched again on PET-MAD alone, about three times as hard and from another seed. In rev-vdW-DF2 its top was over 0.1 eV lower (about 14% of a typical barrier) in 24, and that much higher in 11. Only 10 of the lower ones were converged saddles that lead to the products, and those were at most 0.5 eV lower.", "As a test of the program alone, VASP made r²SCAN+rVV10 single points on the same structures for 1099 steps of smaller fragments without spin. Its barriers differed from our DFT code's by a mean 0.004 eV (0.6% of their mean size), and by at most 0.03."], "outcome": "The top is a saddle that was converged on DFT's forces, with a negative curvature along its mode. DFT relaxations from its two sides gave the structures before and after it. Those could stop at 0.05 eV/Å, so either may be a shelf and no true minimum.", "top_above_the_reactants_eV": {"rev-vdW-DF2": 0.7, "r²SCAN+rVV10": 0.68, "optB88-vdW": 0.81, "RPBE": 0.84, "range": "0.16 eV, 21% of their mean size (0.13 eV without RPBE)"}, "top_above_the_free_molecule_eV": {"rev-vdW-DF2": -0.63, "r²SCAN+rVV10": -0.91, "optB88-vdW": -0.59, "RPBE": 0.74, "range": "1.65 eV, 230% of their mean size (0.32 eV without RPBE)", "signs": "differ, but only by RPBE's"}, "reaction_energy_eV": {"rev-vdW-DF2": -0.17, "r²SCAN+rVV10": -0.23, "optB88-vdW": -0.07, "RPBE": -0.01, "range": "0.22 eV, 183% of their mean size (0.16 eV without RPBE)", "signs": "too near zero to tell"}, "rates": {"about": "By transition-state theory, at kT/h over the highest in free energy of the top and the two sides, with no tunnelling, diffusion or count of equivalent paths. Where two fragments meet, a constant is per site, and is to be multiplied by both coverages. The adsorbate's atoms vibrate harmonically on a rigid slab, with imaginary modes and those under 50 cm⁻¹ raised to that, which understates the entropy of what is loosely bound.", "°C": [200, 300, 400], "forward": {"rev-vdW-DF2_zero_point_change_to_the_top_eV": -0.16, "rev-vdW-DF2_prefactor_over_the_top_at_300_°C_per_s": "3.5e+12", "log10_rate_constant_per_s": {"rev-vdW-DF2": [6.8, 7.9, 8.6], "r²SCAN+rVV10": [6.9, 8.0, 8.7], "optB88-vdW": [5.6, 6.8, 7.7], "RPBE": [5.2, 6.6, 7.5], "range": [1.7, 1.4, 1.2], "range_without_RPBE": [1.3, 1.2, 1.0]}}, "backward": {"rev-vdW-DF2_zero_point_change_to_the_top_eV": -0.02, "rev-vdW-DF2_prefactor_over_the_top_at_300_°C_per_s": "1.2e+13", "log10_rate_constant_per_s": {"rev-vdW-DF2": [4.0, 5.6, 6.8], "r²SCAN+rVV10": [3.5, 5.2, 6.4], "optB88-vdW": [3.8, 5.4, 6.6], "RPBE": [4.1, 5.7, 6.9], "range": [0.6, 0.5, 0.5], "range_without_RPBE": [0.5, 0.4, 0.4]}}, "from_the_gas": {"about": "Of an ideal gas that is trapped at every collision, and then either leaves or takes this step, on 15 sites a nm².", "collisions_per_site_and_s_at_10_Pa": [11000.0, 9500.0, 8800.0], "log10_chance_per_collision": {"rev-vdW-DF2": [0.0, 0.0, 0.0], "r²SCAN+rVV10": [0.0, 0.0, 0.0], "optB88-vdW": [0.0, 0.0, -0.1], "RPBE": [-11.4, -10.1, -9.1], "range": [11.4, 10.1, 9.1], "range_without_RPBE": [0.0, 0.0, 0.1]}}}, "in_rev-vdW-DF2": {"apart": {"N(CH3)3*": "N to 1 Rh", "CH3N(CH2)CH3*": "C to 1 Rh; N to 1 Rh", "H*": "H to 3 Rh"}, "along_the_path": {"before": {"eV_against_the_top_on_the_structures_mesh": -0.68, "parting_C1–H2_Å": 1.1, "bonded": "N to 1 Rh"}, "top": {"eV_against_the_top_on_the_structures_mesh": 0.0, "parting_C1–H2_Å": 1.47, "bonded": "C to 1 Rh; H to 1 Rh; N to 1 Rh"}, "after": {"eV_against_the_top_on_the_structures_mesh": -0.75, "parting_C1–H2_Å": 2.55, "bonded": "C to 1 Rh; H to 3 Rh; N to 1 Rh"}}, "at_the_top": {"bonds_to_the_slab_Å": {"C1–Rh(s)": [2.23], "H2–Rh(s)": [1.66], "N5–Rh(s)": [2.2]}, "own_bonds_Å": {"C1–N5": 1.48, "N5–C6": 1.49, "N5–C10": 1.48}, "bader_charge_e": 0.11, "bader_charges_e": {"C1": 0.15, "N5": -0.9, "C6": 0.28, "C10": 0.28}, "work_function_eV": {"clean": 5.43, "with_it": 4.16}, "d_band_centre_of_the_bonded_atoms_when_clean_eV": -1.77, "largest_move_of_a_slab_atom_Å": 0.13, "wavenumbers_cm-1": "958i 66 95 109 199 217 286 303 364 393 444 456 583 750 808 954 983 1054 1076 1126 1158 1215 1222 1375 1384 1407 1410 1421 1430 1437 1741 2884 2896 2924 2955 2973 3000 3019 3021", "structure_Å": "C1 0.00 0.00 2.25; H2 -1.18 -0.12 1.38; H3 -0.73 0.07 3.08; H4 0.72 0.83 2.36; N5 0.69 -1.31 2.26; C6 1.99 -1.21 2.98; H7 2.51 -2.17 2.92; H8 1.80 -0.95 4.04; H9 2.61 -0.44 2.51; C10 -0.14 -2.34 2.92; H11 -1.13 -2.38 2.44; H12 -0.26 -2.09 3.99; H13 0.34 -3.32 2.82; Rh(s) -0.33 0.57 0.12; Rh(s) 0.99 -1.75 0.12"}}, "notes": ["No barrier was sought between the gas and its adsorbed state."], "run_times": ["a search for a fragment's poses with the learned potential PET-MAD (77 atoms): 593 s on 16 vCPUs (Intel Xeon).", "a search for a step's saddles with the learned potential PET-MAD (77 atoms): 489 s on 16 vCPUs (AMD EPYC).", "rev-vdW-DF2 search for a saddle and its ends in our DFT code, with the learned potential PET-MAD choosing the steps (77 atoms): 808 s on 16 vCPUs (Intel Xeon).", "rev-vdW-DF2 relaxation of a slab in our DFT code (64 atoms): 27 s on 16 vCPUs (AMD EPYC).", "rev-vdW-DF2 single point on a slab in our DFT code, with a search for lower electronic states, 3 runs (64 to 77 atoms): 18 to 1,288 s each on 16 vCPUs (AMD EPYC, Intel Xeon).", "r²SCAN+rVV10 single point on a slab in our DFT code, with a search for lower electronic states, 2 runs (64 to 77 atoms): 101 to 326 s each on 16 vCPUs (AMD EPYC).", "optB88-vdW single point on a slab in our DFT code, with a search for lower electronic states, 2 runs (64 to 77 atoms): 40 to 86 s each on 16 vCPUs (AMD EPYC, Intel Xeon).", "RPBE single point on a slab in our DFT code, with a search for lower electronic states, 2 runs (64 to 77 atoms): 29 to 61 s each on 16 vCPUs (AMD EPYC, Intel Xeon).", "searches for saddles and their ends with a learned potential, and not DFT (77 atoms): 15 s on one shared H100.", "rev-vdW-DF2 force constants of an adsorbate by finite differences in our DFT code, 3 runs (77 atoms): 359 to 3,299 s each on 16 vCPUs (AMD EPYC, Intel Xeon)."]}